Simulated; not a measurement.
{"formula": "TcO2F3", "space_group": "P-1", "property": "band gap under pressure", "method": {"name": "r²SCAN+rVV10, from cells of slightly less and more volume with the shape and atoms relaxed, at 0 K", "program": "dft", "known_error": "In our tests of r²SCAN on nine mostly stiff crystals without moments, the gap's dE/d ln V was on average 1.0 eV from the measured one and its dE/dP 7 meV per GPa, though a soft crystal's error per GPa can be many times that."}, "notes": ["Its molecules, chains or layers are only weakly bound to one another, so the modulus, and any slope per GPa, is rough.", "The remaining notes are on the crystal's structure and ground state.", "A real form can lie above another if it is made at high pressure or temperature. DFT can also misrank two forms, as r²SCAN puts rutile above anatase, and hcp Co above bcc.", "The gap of a halide in r²SCAN+rVV10 is typically 25 to 35% too narrow, by our tests."], "caution": "Some of these results are doubtful; see the notes after them.", "values": {"gap_slope_with_pressure_meV_per_GPa": -36.9, "gap_slope_with_log_volume_eV": 0.61, "least_direct_gap_slope_with_log_volume_eV": 0.62, "hydrostatic_bulk_modulus_GPa": 16.5}, "structure": {"cell": {"a": 7.596, "b": 7.683, "c": 11.507, "alpha": 89.06, "beta": 89.35, "gamma": 84.31}, "sites": [["Tc", "2i", 0.2212, 0.0583, 0.903], ["Tc", "2i", 0.2401, 0.0867, 0.3726], ["Tc", "2i", 0.2458, 0.4593, 0.1222], ["Tc", "2i", 0.2682, 0.468, 0.5903], ["O", "2i", 0.0718, 0.4118, 0.6301], ["O", "2i", 0.1939, 0.0274, 0.5077], ["O", "2i", 0.2103, 0.6184, 0.0244], ["O", "2i", 0.2327, 0.8679, 0.8375], ["O", "2i", 0.2616, 0.9006, 0.3016], ["O", "2i", 0.3202, 0.5586, 0.2353], ["O", "2i", 0.3365, 0.5654, 0.7064], ["O", "2i", 0.3869, 0.1551, 0.8447], ["F", "1a", 0, 0, 0], ["F", "1h", 0.5, 0.5, 0.5], ["F", "2i", 0.0114, 0.1624, 0.3309], ["F", "2i", 0.0169, 0.4451, 0.1702], ["F", "2i", 0.0416, 0.1726, 0.8157], ["F", "2i", 0.1592, 0.2819, 0.004], ["F", "2i", 0.2, 0.6619, 0.501], ["F", "2i", 0.2275, 0.3476, 0.4294], ["F", "2i", 0.2818, 0.2232, 0.2193], ["F", "2i", 0.3264, 0.9816, 0.0398], ["F", "2i", 0.3946, 0.2533, 0.6152], ["F", "2i", 0.459, 0.3587, 0.0648], ["F", "2i", 0.4769, 0.1127, 0.3876]], "relaxed_in": "r²SCAN+rVV10", "starting_structure": "a calculated one from the Materials Project"}, "ground_state": {"method": "r²SCAN+rVV10", "program": "dft", "energy_above_hull_meV_per_atom": 12, "band_gap_eV": 3.13, "magnetic_order": "none"}, "notes_on_the_results": {"notes": ["With 2% less and more volume (steps of 0.02 in ln V), and the shape and atoms relaxed, the pressure changes by +0.36 and −0.30 GPa, which is a bulk modulus of 16.5 GPa. Each 1% of volume changes a by 0.49%, b by 0.29% and c by 0.24%, and the angles too.", "The r²SCAN+rVV10 gap changes by −12 meV when squeezed and by +13 meV when stretched, so dE/d ln V is 0.61 eV and dE/dP is −36.9 meV per GPa.", "The least direct gap changes by −12 meV when squeezed and by +13 meV when stretched, so its dE/d ln V is 0.62 eV and its dE/dP is −37.4 meV per GPa.", "A slope of under 1 eV in the volume is within the method's error, so even its sign is unsure.", "The remaining notes are on the crystal's structure and ground state.", "The crystal lies 12 meV per atom above another structure of this formula, one built by analogy with a form of ReO₂F₃, in space group P2_1/c."]}, "run_times": {"this_property": ["r²SCAN+rVV10 relaxation in a fixed cell, 11 runs (48 atoms, 60 k-points): from 46 s (2 steps) to 2.3 min (7 steps) on 16 vCPUs (Intel Xeon), summing to 16 min.", "r²SCAN+rVV10 single point with band energies, 3 runs (48 atoms, 18 k-points): from 25 s (bands at 36 k-points) to 54 s (bands at 51 k-points) on 16 vCPUs (Intel Xeon), summing to 2.1 min.", "Together these used 5.0 vCPU-hours."]}}